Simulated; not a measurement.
{"formula": "Tl2Hf(BO3)2", "space_group": "R-3m", "property": "band gap", "method": {"name": "HSE06, without phonons or spin–orbit coupling, but for the values that name the coupling", "program": "dft", "known_error": "In our tests on 56 compounds of Tl, Pb or Bi, HSE06 without spin–orbit coupling missed the measured gap by 0.5 eV on average, and was usually too wide."}, "notes": ["HSE06's band edges were sought on its k-mesh, at points where the ground state's bands lie at or near their edges, and where its own levels pointed to a narrower gap. So a place that symmetry doesn't fix is usually taken from those bands, and is only rough.", "The change that spin–orbit coupling makes to the gap is from HSE06 made self-consistent with it.", "In our tests on 16 gaps under 4 eV, HSE06 with the coupling was 0.2 eV narrower than measured on average, and it can be 1 eV narrower in an ionic crystal.", "Coordinates of k are in the reciprocal axes of the conventional cell."], "caution": "The crystal's structure or ground state is in some doubt; see the notes after the results.", "structure": {"cell": {"a": 5.283, "c": 18.94}, "sites": [["Tl", "6c", 0, 0, 0.211], ["Hf", "3a", 0, 0, 0], ["B", "6c", 0, 0, 0.3964], ["O", "18h", 0.1501, 0.8499, 0.6026]], "relaxed_in": "r²SCAN+rVV10", "starting_structure": "a calculated one, made by putting other elements into a structure from the Materials Project or the Crystallography Open Database and relaxing it with the learned potential PET-OMat"}, "values": {"band_gap_eV": 4.79, "gap_type": "indirect", "valence_top_at": "zone-boundary point k = (0, 0.5, 1)", "conduction_bottom_at": "near k = (0, 0.38, 1.08)", "least_direct_gap_eV": 4.82, "least_direct_gap_at": "zone-boundary point k = (0, 0.5, 1)", "band_gap_with_spin_orbit_eV": 4.52, "least_direct_gap_with_spin_orbit_eV": 4.64}, "ground_state": {"method": "r²SCAN+rVV10", "program": "dft", "energy_above_hull_meV_per_atom": 0, "band_gap_eV": 3.97, "band_gap_with_spin_orbit_eV": 3.72, "magnetic_order": "none"}, "notes_on_the_results": {"notes": ["At their nearest, the two edges' k-points lie 0.17 Å⁻¹ apart.", "The remaining notes are on the crystal's structure and ground state.", "The crystal's strongest bonds, judged by their lengths, formed layers before its relaxation, and now form a three-dimensional network."]}, "run_times": {"this_property": ["HSE06 single point with band energies, 2 runs (11 atoms): 10 s (36 k-points, bands at 7 k-points) and 13 s (25 k-points, bands at 3 k-points) on 16 vCPUs (AMD EPYC).", "HSE06+SOC single point with band energies (11 atoms, 25 k-points, bands at 3 k-points): 55 s on 16 vCPUs (AMD EPYC).", "Together these used 21 vCPU-minutes."]}}